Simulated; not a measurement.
{"formula": "Y2NiSb2", "space_group": "P6_3/mmc", "property": "band gap", "method": {"name": "HSE06, without phonons or spin–orbit coupling, but for the values that name the coupling", "program": "dft", "known_error": "In our tests HSE06 closed several narrow gaps, of up to 0.3 eV, and an optical one of 0.75 eV. A zero can also be false where the real crystal has a lower symmetry."}, "values": {"band_gap_eV": 0.0, "band_gap_with_spin_orbit_eV": 0.0}, "structure": {"cell": {"a": 4.35, "c": 14.927}, "sites": [["Y", "4f", "1/3", "2/3", 0.6201], ["Ni", "2b", 0, 0, 0.25], ["Sb", "2a", 0, 0, 0], ["Sb", "2c", "1/3", "2/3", 0.25]], "relaxed_in": "r²SCAN", "starting_structure": "a calculated one from the Alexandria database"}, "ground_state": {"method": "r²SCAN", "program": "dft", "energy_above_hull_meV_per_atom": 60, "band_gap_eV": 0.0, "band_gap_with_spin_orbit_eV": 0.0, "magnetic_order": "none"}, "notes_on_the_results": {"notes": ["When HSE06 is made self-consistent with spin–orbit coupling, there is still no gap."]}, "run_times": {"this_property": ["HSE06 single point (10 atoms, 72 k-points): 22 s on 16 vCPUs (AMD EPYC).", "r²SCAN+SOC single point with band energies (10 atoms, 192 k-points, with a search for the band edges over many further k-points): 12 s on 16 vCPUs (AMD EPYC).", "HSE06+SOC single point (10 atoms, 72 k-points): 3.4 min on 16 vCPUs (AMD EPYC).", "Together these used 63 vCPU-minutes."]}}